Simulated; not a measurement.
{"formula": "V2WRu", "space_group": "P4/mmm", "property": "plasma frequency and Fermi velocity", "method": {"name": "r²SCAN", "program": "The DFT code and BoltzTraP2 26.3.1", "known_error": "In our tests on 28 metals, its plasma frequencies missed the measured ones by 13% in the median and were mostly too high, most of all in the magnets Fe and FeSn, at 1.7 and 2.6 times the measured."}, "notes": ["BoltzTraP2 interpolated the bands from 5566 irreducible k-points. The sums over the Fermi surface are at 300 K, without spin–orbit coupling. The plasma frequency is Drude's, unscreened. All electrons are taken to have one mean free path λ, which isn't calculated. Correlations that make electrons heavier are left out."], "values": {"plasma_frequency_eV": 4.23, "rms_fermi_velocity_1e5_m_per_s": 4.63, "resistivity_times_mean_free_path_1e-16_ohm_m2": 14.3, "lowest_plasma_frequency_eV": 3.96, "highest_plasma_frequency_eV": 4.36, "resistivity_times_mean_free_path_along_best_axis_1e-16_ohm_m2": 14.1, "resistivity_times_mean_free_path_along_worst_axis_1e-16_ohm_m2": 14.7}, "structure": {"cell": {"a": 3.024, "c": 6.08}, "sites": [["V", "2g", 0, 0, 0.2506], ["W", "1c", 0.5, 0.5, 0], ["Ru", "1d", 0.5, 0.5, 0.5]], "relaxed_in": "r²SCAN", "starting_structure": "a calculated one from the Alexandria database"}, "ground_state": {"method": "r²SCAN", "program": "dft", "energy_above_hull_meV_per_atom": 22, "magnetic_order": "none"}, "notes_on_the_results": {"notes": ["The plasma frequency is 4.36 eV in the ab plane and 3.96 along c, with a root mean square of 4.23. On their own k-mesh, these sums have 0.44 states per eV and atom at the Fermi level.", "The resistivity times λ is 14.1 × 10⁻¹⁶ Ω m² in the ab plane and 14.7 along c, with a harmonic mean of 14.3."]}, "run_times": {"this_property": ["r²SCAN single point with band energies, 7 runs (4 atoms, 810 k-points): from 6 s (bands at 126 k-points) to 26 s (bands at 320 k-points) on 4 vCPUs (Intel Xeon), summing to 1.8 min.", "r²SCAN single point with band energies, 4 runs (4 atoms, 810 k-points): from 8 s (bands at 1,856 k-points) to 11 s (bands at 1,855 k-points) on 16 vCPUs (Intel Xeon), summing to 39 s.", "BoltzTraP2, band interpolation and Boltzmann transport, 4 runs (4 atoms, 5 bands): from 8 s (126 irreducible k-points) to 41 s (2,048 irreducible k-points) on 4 vCPUs (AMD EPYC), summing to 68 s.", "BoltzTraP2, band interpolation and Boltzmann transport (4 atoms, 5 bands, 5,566 irreducible k-points): 3.0 min on 32 vCPUs (AMD EPYC).", "Together these used 1.9 vCPU-hours."]}}